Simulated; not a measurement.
{"formula": "CaSnO3", "space_group": "Pnma", "property": "point defect", "of": {"defect": "Sb on Sn's site"}, "method": {"name": "r²SCAN supercell at one k-point, searched from several starting structures in PBEsol, relaxed in VASP, given its energies by single points in our DFT code, corrected for its size, and set against HSE06's band edges", "program": "VASP 6.6.1 for the supercells' structures, with our DFT code for their energies, our DFT code for the band edges and the permittivity, and pydefect 0.10.1 for the correction", "known_error": "Twenty donors' levels were 0.15 eV from measured ones on average, but the seven deeper than 0.1 eV were 0.4 off and the worst 1.4; formation energies were 0.5 eV off for Schottky and Frenkel pairs, nearly all in halides, and a like calculation of neutral oxygen vacancies was 0.8 eV off. All those tests but the oxygen vacancies' had VASP's energies for the supercells, and not our DFT code's. The cells weren't relaxed again in our DFT code, which would usually change the energies only slightly."}, "notes": ["Charges from +1 to −1 were calculated, in a supercell of 80 atoms whose images lie 11.0 Å apart. There, at one mean-value k-point, away from Γ, VASP relaxed eight defect structures with PBEsol, and then, with r²SCAN, the best at each charge that the defect held. A relaxation stops, often at its first step in the second functional, once it is predicted to gain under 4 meV more in the first or 8 meV in the second, and that gain is counted. One that runs out of steps may have up to 50 meV left. The size correction (after Kumagai and Oba) uses a static permittivity of 14 to 21 by axis.", "The remaining notes are on the crystal's structure and ground state.", "The gap in r²SCAN is typically 20 to 30% too narrow, by our tests."], "caution": "Some of these results are doubtful; see the notes after them.", "values": {"host_band_gap_eV": 4.19, "stable_charges": [1, 0], "further_charges_may_be_stable": true, "transition_levels": [{"charges": "+1/0", "above_valence_band_eV": null, "below_conduction_band_eV": null}], "formation_energy_with_fermi_level_at_valence_band_top_eV": {"+1": -3.1, "0": null, "-1": 5.56}, "formation_energy_with_fermi_level_in_mid_gap_eV": -1.01, "growth_for_these_energies": {"favours_the_defect": "most", "chemical_potentials_from_elements_at_0_K_eV": {"Sb": 0.0, "Sn": -0.79}, "in_equilibrium_with": ["solid Ca₂Sb₂O₅ (structure by analogy)", "solid Ca₂Sb₂O₇ from the Materials Project"]}, "unpaired_electrons": {"+1": 0, "0": 1}}, "structure": {"cell": {"a": 5.684, "b": 7.894, "c": 5.513}, "sites": [["Ca", "4c", 0.0533, 0.25, 0.4859], ["Sn", "4a", 0, 0, 0], ["O", "4c", 0.4614, 0.25, 0.6036], ["O", "8d", 0.2013, 0.5543, 0.6979]], "relaxed_in": "r²SCAN", "starting_structure": "a measured one from the Crystallography Open Database"}, "ground_state": {"method": "r²SCAN", "program": "our DFT code", "energy_above_hull_meV_per_atom": 0, "magnetic_order": "none"}, "notes_on_the_results": {"notes": ["Aligned by the mean electrostatic potential, HSE06's valence-band top lies 0.80 eV below r²SCAN's, and its conduction-band bottom 0.11 eV above r²SCAN's, whose gap is 3.27 eV with the supercell's settings. These values leave out spin–orbit coupling, which hardly changes the ground state's gap. Unless it is said below, a deep level stays put while those edges move, so its depth changes by that edge's shift.", "The formation energies and levels are from single points in our DFT code with r²SCAN, at the same k-point, on the structures that VASP relaxed: the perfect cell's and the defect's at charges of +1, 0 and −1, and also as the trapped electron distorts it. The elements' energies are our DFT code's too, as the chemical potentials are. The structures, the spins, the orbitals that decide which states count and the relaxation that follows a capture are VASP's. So are r²SCAN's own gap and band edges above.", "It isn't known whether the defect can turn negative.", "At a charge of +1, it has 6 O at 2.00 Å, where Sn had 6 O at 2.06 Å. At a charge of 0 the defect has the localised electron. 25% of its orbital is on one Sb, with 38% in all on six O nearby. The Sb's 6 bonds to O, of 2.00 Å, lengthen by 0.08 Å.", "The following capture's numbers are only for information, and aren't settled, since the energy of one of its two charges isn't. At a charge of 0 the defect can capture a hole from the valence-band top, which frees 3.96 eV. The atoms then move, by 1.2 amu^½ Å in mass-weighted distance, and give 0.95 eV to phonons, so the emission peaks at 3.02 eV. Of that relaxation, 0.35 eV is the correction for the cell's size, mostly for the ions' polarisation beyond it. The motion and its forces are only those within the cell. By the forces that set off that motion, the phonons' mean energy is 76 meV, and so the Huang–Rhys factor is 12. That makes the band 0.63 eV wide at half its height in the cold, and 0.67 eV at 300 K. The two states' parabolas cross 2.4 eV up, which is the classical barrier to capture without light. Any error in HSE06's gap passes into these energies.", "At a charge of 0 the electron is loosely trapped. In our tests such ones came out up to 1.1 eV deeper than in HSE06, so that charge's energy and levels aren't settled.", "These numbers aren't settled, and are only for information. With the Fermi level at the valence-band top, the formation energy came out at 0.86 eV at a charge of 0. A localised carrier's energy is from an orbital of the distorted cell without it, and moves with its band edge from r²SCAN to HSE06. Counted from the valence-band top, the runs put the level (+1/0) at 3.96 eV.", "O₂ is taken as no richer than at 1000 K and 1 bar, and all else is at 0 K. With the Fermi level less than 3.10 eV above the valence-band top its energy is below zero, so it would form until it had pushed the Fermi level back.", "Only the nearest neighbours are listed, so longer bonds may be left out. HSE06 often makes so wide a gap too narrow, by a few tenths of an eV or, in the widest, by over 2 eV, so levels may lie further from one edge or both than is given, and one just inside the true gap may be missed. The edges' error also passes into the formation energies of charged states, and of those with a shallow or localised carrier."]}, "run_times": {"this_property": ["Our DFT code, r²SCAN single point, 6 runs: from 11 s (20 atoms, 36 k-points) to 69 s (80 atoms, 1 k-point, spin-polarised) on 4 vCPUs, summing to 3.6 min.", "Our DFT code, HSE06 single point with band energies (20 atoms, 24 k-points, bands at 3 k-points): 56 s on 16 vCPUs (AMD EPYC).", "Our DFT code, r²SCAN single point with band energies, 2 runs (20 atoms, 90 k-points): 15 s (bands at 4 k-points) and 26 s (bands at 14 k-points) on 4 vCPUs.", "Our DFT code, r²SCAN DFPT Γ-point phonons, permittivity and Born charges with their ground state (20 atoms, 36 k-points, further k-points of its own for the field's response): 36 s on 16 vCPUs (AMD EPYC).", "pydefect, finite-size charge corrections, 13 runs: 2 to 3 s each on 4 vCPUs (AMD EPYC), summing to 28 s.", "Its runs, timed or not, include those on the perfect crystal, and any on an element, but not those behind its hull of competing phases."]}}